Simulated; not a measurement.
{"formula": "Sn5Po6", "space_group": "C2/m", "property": "relaxed structure and formation energy", "method": {"name": "r²SCAN+rVV10", "program": "our DFT code", "known_error": "On compounds with a large volume per atom in our tests, it missed measured formation enthalpies by 0.06 eV per atom and volumes by 1.7% on average."}, "notes": ["A learned potential took the relaxation's first steps, and DFT finished it. No distortion of lower symmetry was looked for, except any that an order of spins or orbitals brings, so the crystal may be unstable against one.", "The values with spin–orbit coupling rest on a further run, with no atom moved. All the others leave it out. In our tests on six compounds, our DFT code and VASP differed by 0.01 eV per atom on average in the coupling's effect on the formation energy.", "The hull is built from a list of measured and predicted phases of these elements, in the same method. Most of those were relaxed by a learned potential and then loosely by DFT, which in a few left the potential's cell as it was.", "Without spin–orbit coupling, which lowers free atoms of Tl, Pb, Bi and Po, the cohesive energy is too high.", "The density takes Po's mass number as 209.", "The states at the Fermi level are averaged over about 0.1 eV.", "A label such as Sn1 counts that element's sites, in the structure's order.", "Our list of phases has no other structure of this formula, so none was compared.", "Nearly all the compounds of Po from which the hull is built are copies of like elements' compounds, so a missing competing phase is likelier than usual.", "Polonium has no stable isotope, so this crystal is radioactive."], "caution": "Some of these results are doubtful; see the notes after them.", "values": {"formation_energy_eV_per_atom": -0.113, "energy_above_hull_meV_per_atom": 23, "cohesive_energy_eV_per_atom": 3.02, "band_gap_eV": 0.0, "states_at_fermi_level_per_eV_per_atom": 0.6, "unenhanced_sommerfeld_coefficient_mJ_per_K2_per_mol_of_atoms": 1.4, "density_g_per_cm3": 8.15, "volume_Å3_per_atom": 34.2, "magnetic_order": "none", "formation_energy_with_spin_orbit_eV_per_atom": -0.063, "band_gap_with_spin_orbit_eV": 0.0, "states_at_fermi_level_with_spin_orbit_per_eV_per_atom": 0.43, "dimensions_of_bonding": 3, "is_polar": false, "nearest_neighbours_Å": {"Sn–Po": 3.12}, "neighbours": {"Sn1": "6 Po (4 at 3.18 and 2 at 3.19 Å) [octahedron, angles 86 to 94°]", "Sn2": "6 Po (2 at 3.12, 2 at 3.19 and 2 at 3.28 Å) [octahedron, angles 78 to 97°]", "Sn3": "6 Po (2 at 3.12, 2 at 3.19 and 2 at 3.23 Å) [octahedron, angles 78 to 95°]", "Po1": "5 Sn (2 at 3.12, 1 at 3.19 and 2 at 3.28 Å) [square pyramid]", "Po2": "5 Sn at 3.12 to 3.23 Å [square pyramid]"}, "lowest_mixture_of_other_formulas": [{"formula": "SnPo", "space_group": "R3m", "share_of_atoms": 0.909, "formation_energy_eV_per_atom": -0.147, "structure_is_by_analogy": true}, {"formula": "Po", "space_group": "P3_221", "share_of_atoms": 0.091, "formation_energy_eV_per_atom": -0.024, "lies_below_the_elements_reference": true, "structure_is_by_analogy": true}], "energy_above_that_mixture_meV_per_atom": 23}, "structure": {"cell": {"a": 7.64, "b": 13.566, "c": 7.775, "beta": 110.97}, "sites": [["Sn", "2a", 0, 0, 0], ["Sn", "4g", 0, 0.3125, 0], ["Sn", "4h", 0, 0.1557, 0.5], ["Po", "4i", 0.2638, 0, 0.7608], ["Po", "8j", 0.2325, 0.3403, 0.7343]], "relaxed_in": "r²SCAN+rVV10", "before_relaxation": {"source": "a guess, made by putting other elements into another crystal's structure, with its cell estimated from like compounds, by learned potentials and a fit to DFT's volumes", "space_group": "C2/m", "cell": {"a": 7.793, "b": 13.529, "c": 7.847, "beta": 109.43}, "sites": [["Sn", "2a", 0, 0, 0], ["Sn", "4g", 0, 0.3282, 0], ["Sn", "4h", 0, 0.1618, 0.5], ["Po", "4i", 0.2511, 0, 0.7409], ["Po", "8j", 0.2482, 0.3347, 0.7462]]}}, "notes_on_the_results": {"notes": ["The formation energy is relative to grey Sn and simple cubic Po.", "The relaxed crystal is itself among the listed phases, one built by analogy with a form of Sn₅Te₆.", "No moments survive from a start with parallel spins.", "Spin–orbit coupling's change in the states at the Fermi level is so large that it may come from a sharp peak in the density of states, and is then unreliable."]}, "run_times": {"relaxation_and_ground_state": ["The learned potential PET-MAD, first guess at the structure, which DFT may not use (11 atoms): 12 s on 4 vCPUs (AMD EPYC).", "Our DFT code, r²SCAN+rVV10 single point (11 atoms, 3×3×3 k-mesh, spin-polarised): 6.5 min on 4 vCPUs (Intel Xeon).", "Our DFT code, r²SCAN+rVV10 single point, 3 runs (11 atoms): from 27 s (100 k-points, light settings) to 33 s (100 k-points, spin-polarised, light settings) on 16 vCPUs (Intel Xeon), summing to 91 s.", "Our DFT code, r²SCAN+rVV10 relaxation (11 atoms, 96 k-points, 22 steps): 11 min on 16 vCPUs (Intel Xeon).", "Our DFT code, r²SCAN+rVV10 single point with band energies (11 atoms, 5×5×5 k-mesh, bands at 185 k-points): 48 s on 16 vCPUs (Intel Xeon).", "Our DFT code, r²SCAN+rVV10 single point with density of states (11 atoms, 4×4×4 k-mesh, 8×8×8 k-mesh for the density of states): 41 s on 16 vCPUs (Intel Xeon).", "Our DFT code, r²SCAN+rVV10+SOC single point with density of states (11 atoms, 4×4×4 k-mesh, 8×8×8 k-mesh for the density of states): 9.7 min on 16 vCPUs (Intel Xeon).", "Together these used 6.9 vCPU-hours."]}}